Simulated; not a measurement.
{"formula": "Sc2HfNi3", "space_group": "Cmmm", "property": "optical response and colour of a metal", "method": {"name": "r²SCAN", "program": "dft", "known_error": "In our tests on 21 metals, its reflectance near 633 nm missed the measured one by 4 percentage points in the median, but by 19 to 28 in copper, TiN and AuAl₂, and in an earlier test by 38 in VN."}, "notes": ["The spectrum is that of independent particles, without local fields or spin–orbit coupling. The free electrons' damping isn't calculated, but taken as 0.1 eV. The transitions between bands are smeared by 0.1 eV, and their lifetimes, which would smooth peaks and dips, are left out.", "A reflectance is a flat surface's at normal incidence, and the colour is that of its mirror reflection in daylight. They and ε are means over polarisations. The film is free-standing and has that mean ε, and the sunlight is AM1.5G. The sphere is far smaller than the wavelength, and a value for a range is a mean over photon energy. The dip is the lowest clear local minimum from 390 to 750 nm, and its place is only rough.", "The lowest plasmon is taken as the first energy at which ε₁ rises through zero with an ε₂ under 2, or under 5 if that zero is sharp. The strongest peak of energy loss can lie far higher. Over 8 eV ε₁ often grazes zero, so the plasmon can be many eV wide, and another zero could have counted. Its energy hasn't been tested against measurement."], "structure": {"cell": {"a": 4.436, "b": 13.58, "c": 3.14}, "sites": [["Sc", "4i", 0, 0.3305, 0], ["Hf", "2a", 0, 0, 0], ["Ni", "2c", 0.5, 0, 0.5], ["Ni", "4j", 0, 0.1545, 0.5]], "relaxed_in": "r²SCAN", "starting_structure": "a calculated one from the Alexandria database"}, "values": {"unscreened_plasma_energy_of_free_electrons_eV": 5.36, "least_unscreened_plasma_energy_over_polarisations_eV": 4.71, "polarisation_of_plasmon_and_onset": "along c", "lowest_plasmon_eV": 13.59, "interband_onset_eV": null, "reflectance_percent": {"450 nm": 38, "550 nm": 36, "633 nm": 37, "650 nm": 38}, "permittivity_at_633_nm": {"ε1": 0.87, "ε2": 8.2}, "dip_in_reflectance": {"wavelength_nm": 580, "reflectance_percent": 36}, "interband_ε2": {"0.5 eV": 39, "0.75 eV": 27, "1 eV": 22, "1.25 eV": 13, "1.5 eV": 8.2, "2 eV": 8.0, "3 eV": 12, "5 eV": 12}, "colour_CIELAB": {"L*": 67, "a*": 0, "b*": -3, "C*": 3}, "sunlight_absorbed_by_an_opaque_piece_percent": 42, "daylight_through_a_10_nm_film_percent": 42, "width_of_hyperbolic_range_eV": 0.0, "absorption_of_a_small_sphere_in_water_um2_per_um3": {"400 to 700 nm": 18, "700 to 1350 nm": 9.4}, "mean_interband_ε2_from_800_to_2500_nm": 21}, "ground_state": {"method": "r²SCAN", "program": "dft", "energy_above_hull_meV_per_atom": 21, "magnetic_order": "none"}, "notes_on_the_results": {"notes": ["The free electrons' plasma energy is 5.36 eV (5.5 along a, 4.7 along b and 5.8 along c). The plasmon is given for light polarised along c, where the crystal conducts best. That polarisation's ε₁ first rises through zero at 1.87 eV, but with an ε₂ of 7.2 that is too damped to count as a plasmon. The lowest zero that is sharp, or has little loss, is the plasmon at 13.59 eV.", "Up to 8 eV, the mean ε₂ of the transitions between bands has local peaks of 14 at 3.6 eV and 4.7 at 7.4 eV. For light polarised along c, the ε₂ of the transitions between bands is already over 1 at 0.3 eV, the lowest energy that is looked at, so no onset is given. A clear window, in which it stays under 1 just above the plasmon, is looked for only where the plasmon lies under 5 eV.", "At 633 nm, depending on the polarisation, it reflects 38% along a, 37% along b and 35% along c, a contrast of 4 points by the unrounded values.", "Between 0.5 and 5 eV, a small sphere of it in water absorbs with its most prominent peak at 1.75 eV, where its cross-section for each volume is 25 μm² per μm³ and ε is −2.6 + 6.9i for the polarisation that absorbs most. By 5 eV that cross-section has risen further, to 44. The sphere's plasmon needs ε₁ near −3.5 and a small ε₂.", "From 4.71 eV to 4.78 eV, ε₁ is negative for one polarisation and positive for another. But to count as hyperbolic it has to be larger in size than ε₂ in both, and no such range is 0.05 eV wide. Within that stretch it comes nearest at 4.76 eV, where ε is −0.41 + 12i along a, −0.34 + 13i along b and 0.43 + 13i along c."]}, "run_times": {"this_property": ["r²SCAN single point with independent-particle optics (6 atoms, 640 k-points, 160-point k-mesh for the optics, 114 bands, k·p interpolation between the k-points): 56 s on 4 vCPUs (AMD EPYC)."]}}